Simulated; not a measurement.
{"formula": "SrLa2Al2O7", "space_group": "I4/mmm", "property": "relaxed structure and formation energy", "method": {"name": "r²SCAN", "program": "dft", "known_error": "On oxides and halides in our tests, it missed measured formation enthalpies by 0.07 eV per atom and volumes by 1% on average. Its competing phases and elements may have used any of our builds. Put on one zero, their energies agreed within 0.13 meV per atom in nine of ten, but about one magnetic run in fifty ended in another state."}, "notes": ["A learned potential took the relaxation's first steps, and DFT finished it. No distortion of lower symmetry was looked for, except any that an order of spins or orbitals brings, so the crystal may be unstable against one.", "The hull is built from a list of measured and predicted phases of these elements, in the same method. Most of those were relaxed by a learned potential and then loosely by DFT, which in a few left the potential's cell as it was.", "A label such as O1 counts that element's sites, in the structure's order.", "The formation energy is relative to fcc Sr (ferromagnetic in r²SCAN, unlike the real metal; the moments lower that metal by about 8 meV per Sr atom), double hcp La, fcc Al and O₂ molecules.", "Our list of phases has no other structure of this formula, so none was compared.", "The relaxed crystal is itself among the listed phases, one from the Materials Project.", "The gap in r²SCAN is typically 20 to 30% too narrow, by our tests."], "values": {"formation_energy_eV_per_atom": -3.511, "energy_above_hull_meV_per_atom": 8, "cohesive_energy_eV_per_atom": 6.57, "band_gap_eV": 3.31, "gap_is_direct": false, "least_direct_gap_eV": 3.6, "density_g_per_cm3": 6.09, "volume_Å3_per_atom": 12.07, "magnetic_order": "none", "dimensions_of_bonding": 3, "is_polar": false, "nearest_neighbours_Å": {"Al–O": 1.84, "La–O": 2.45, "Sr–O": 2.65}, "neighbours": {"Sr": "12 O (4 at 2.65 and 8 at 2.77 Å) [SrO₁₂ cuboctahedron]", "La": "9 O (1 at 2.45, 4 at 2.51 and 4 at 2.69 Å)", "Al": "6 O (1 at 1.84, 4 at 1.89 and 1 at 2.29 Å) [AlO₆ octahedron, uneven bonds, angles 84 to 96°]", "O1": "2 Al at 1.84 Å (180° apart) and 4 Sr at 2.65 Å", "O2": "1 Al at 2.29 Å and 5 La (1 at 2.45 and 4 at 2.69 Å)", "O3": "2 Al at 1.89 Å (168° apart), 2 La at 2.51 Å and 2 Sr at 2.77 Å"}, "shortest_distances_of_other_pairs_Å": {"Sr–Al": 3.23, "La–Al": 3.24, "Al–Al": 3.68, "Sr–La": 3.71, "Sr–Sr": 3.75, "La–La": 3.75}, "lowest_mixture_of_other_formulas": [{"formula": "SrLaAlO4", "space_group": "C2/m", "share_of_atoms": 0.583, "formation_energy_eV_per_atom": -3.449, "structure_is_from": "our own calculations"}, {"formula": "LaAlO3", "space_group": "R-3c", "share_of_atoms": 0.417, "formation_energy_eV_per_atom": -3.617, "structure_is_from": "the Materials Project"}], "energy_above_that_mixture_meV_per_atom": 8}, "structure": {"cell": {"a": 3.751, "c": 20.582}, "sites": [["Sr", "2a", 0, 0, 0], ["La", "4e", 0, 0, 0.1801], ["Al", "4e", 0, 0, 0.4107], ["O", "2b", 0, 0, 0.5], ["O", "4e", 0, 0, 0.2992], ["O", "8g", 0, 0.5, 0.099]], "relaxed_in": "r²SCAN", "before_relaxation": {"source": "a calculated one from the Materials Project", "space_group": "I4/mmm", "cell": {"a": 3.783, "c": 20.668}, "sites": [["Sr", "2a", 0, 0, 0], ["La", "4e", 0, 0, 0.1805], ["Al", "4e", 0, 0, 0.4101], ["O", "2b", 0, 0, 0.5], ["O", "4e", 0, 0, 0.2985], ["O", "8g", 0, 0.5, 0.0997]]}}, "notes_on_the_results": {"notes": ["Through its 12 O, Sr shares faces with 4 Sr, 2 La and 8 Al, and corners with 4 Sr and 8 La. Through its 9 O, La shares faces with 1 Sr, 4 La and 4 Al, edges with 4 La, and corners with 4 Sr, 4 La and 1 Al. Through its 6 O, Al shares faces with 4 Sr and 4 La, and corners with 1 La and 5 Al (Al–O–Al 168 to 180°).", "No moments survive from a start with parallel spins.", "The band gap is indirect, from the zone-boundary point k = (0.5, 0.5, 0.5) to the zone-boundary point k = (0, 0, 1). The least direct gap lies at the zone-boundary point k = (0, 0, 1). Here k is in the reciprocal axes of the conventional cell."]}, "run_times": {"relaxation_and_ground_state": ["The learned potential PET-MAD, first guess at the structure, which DFT may not use (12 atoms): 17 s on 4 vCPUs (AMD EPYC).", "r²SCAN single point, 2 runs (12 atoms): 9 s (256 k-points) and 21 s (72 k-points, spin-polarised) on 4 vCPUs.", "r²SCAN relaxation (12 atoms, 72 k-points, 7 steps): 11 s on 4 vCPUs (Intel Xeon 6975P-C).", "r²SCAN single point with band energies, 2 runs (12 atoms, 72 k-points): 8 s (bands at 16 k-points) and 9 s (bands at 62 k-points) on 4 vCPUs (Intel Xeon).", "Together these used 5.0 vCPU-minutes."]}}